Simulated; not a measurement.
{"formula": "InPuF6", "space_group": "Fm-3m", "property": "Bader charges", "method": {"name": "r²SCAN+U (U = 1 eV on Pu), with Bader's analysis of the density", "program": "our DFT code", "known_error": "In our tests on over 100 crystals, our DFT code's and VASP's mean charges of an element differed by 0.01 e in the median, and by about 0.3 e at most, in perchlorates, where our DFT code's match a calculation with all the electrons."}, "notes": ["A Bader charge is not an oxidation state: in a salt it's usually smaller, and in an alloy it also counts how the atoms share the space.", "Our own script averages the atoms' charges, and gives any maximum of the density on a bond between two like atoms of a non-metal or metalloid to those atoms.", "The values leave out spin–orbit coupling.", "The remaining notes are on the crystal's structure and ground state.", "With spin–orbit coupling a gap in r²SCAN+U is usually too narrow, so it needn't be nearer the real one than the gap without.", "r²SCAN+U can choose the wrong magnetic order, or give one to a crystal that really has none."], "caution": "The crystal's structure or ground state is in some doubt; see the notes after the results.", "structure": {"cell": {"a": 8.738}, "sites": [["In", "4a", 0, 0, 0], ["Pu", "4b", 0.5, 0.5, 0.5], ["F", "24e", 0.2375, 0, 0]], "relaxed_in": "r²SCAN+U (U = 1 eV on Pu)", "starting_structure": "a calculated one from the Alexandria database"}, "values": {"mean_charges_e": {"In": 2.24, "Pu": 2.39, "F": -0.77}, "mean_basin_volumes_Å3": {"In": 11.2, "Pu": 19.6, "F": 17.6}}, "ground_state": {"method": "r²SCAN+U", "program": "our DFT code", "energy_above_hull_meV_per_atom": 98, "magnetic_order": "ferromagnetic", "kind_of_order_is_decided_in_this_method": false}, "notes_on_the_results": {"notes": ["The basins leave out 18% of the cell, where the density is under 0.001 electrons per bohr³.", "The remaining notes are on the crystal's structure and ground state.", "The ground state's moments on plutonium are the spins alone, without the orbital moments that spin–orbit coupling brings. The real moments on plutonium, and their order, may be quite different, or they may vanish.", "The magnetic order is undecided, since the lowest states are too close to rank with confidence.", "The gap depends on the order: in r²SCAN+U and on the same k-points, another state, with opposed spins and no net moment, has a gap that is 0.08 eV wider.", "An order of the f orbitals strains the crystal by up to 0.4% and shifts atoms by up to 0.02 Å, which is averaged out in the structure that is given."]}, "run_times": {"this_property": ["Our DFT code, r²SCAN+U single point with Bader charges (8 atoms, 6×6×6 k-mesh, spin-polarised): 52 s on 4 vCPUs (Intel Xeon)."]}}